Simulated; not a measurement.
{"formula": "CsYbBr3", "space_group": "Pm-3m", "property": "effective masses", "method": {"name": "r²SCAN+rVV10 without spin–orbit coupling or phonons, as the bare bands' conductivity masses, averaged over each edge's carriers at 300 K", "program": "The DFT code and BoltzTraP2 26.3.1"}, "notes": ["The distance to the next band is the least at one k-point, among the states within 0.1 eV of the edge.", "Spin–orbit coupling on its heavy atoms can change the masses markedly.", "Spin–orbit coupling splits a degenerate valence top, and in our tests on nine cubic crystals made the holes' density-of-states mass 1.8 times lighter.", "The remaining notes are on the crystal's structure and ground state.", "r²SCAN binds trivalent Yb too weakly, by about 0.6 eV for each Yb atom beyond its usual error, and divalent YbCl₂ by 0.4, in our tests against measurement.", "r²SCAN puts ytterbium's filled 4f states too high, so the real gap may be much wider than r²SCAN's.", "With spin–orbit coupling a gap in r²SCAN+rVV10 is usually too narrow, so it needn't be nearer the real one than the gap without."], "caution": "Some of these results are doubtful; see the notes after them.", "structure": {"cell": {"a": 5.651}, "sites": [["Cs", "1a", 0, 0, 0], ["Yb", "1b", 0.5, 0.5, 0.5], ["Br", "3c", 0, 0.5, 0.5]], "relaxed_in": "r²SCAN+rVV10", "starting_structure": "a calculated one from the Materials Project"}, "values": {"electron_mass_mₑ": 0.33, "electron_density_of_states_mass_mₑ": 0.32, "effective_density_of_conduction_states_at_300_K_per_cm3": 4.5e+18, "conduction_bottom_at": "Γ", "distance_to_the_next_conduction_band_eV": 0.28, "hole_mass_mₑ": 31, "hole_density_of_states_mass_mₑ": 35, "effective_density_of_valence_states_at_300_K_per_cm3": 5.1e+21, "valence_top_at": "Γ", "distance_to_the_next_valence_band_eV": 0.0}, "ground_state": {"method": "r²SCAN+rVV10", "program": "dft", "energy_above_hull_meV_per_atom": 0, "magnetic_order": "none"}, "notes_on_the_results": {"notes": ["Three bands meet at the valence top.", "The gap of these bands, 0.88 eV, is well under HSE06's, 2.99, so their edges may be other states than the real ones, or have other shapes.", "r²SCAN+rVV10 puts ytterbium's filled 4f states too high, so the holes here may be theirs where a real crystal's aren't."], "on_the_method": {"known_error": "We have no test on bands as narrow as its holes', whose masses depend strongly on the functional, and whose real carriers often hop as small polarons."}}, "run_times": {"this_property": ["r²SCAN+rVV10 single point with band energies, 4 runs (5 atoms, 128 k-points): from 7 s (bands at 8 k-points) to 10 s (bands at 43 k-points) on 4 vCPUs (AMD EPYC), summing to 34 s.", "r²SCAN+rVV10 single point with band energies, 2 runs (5 atoms, 128 k-points, bands at 320 k-points): 10 to 11 s each on 16 vCPUs (AMD EPYC).", "BoltzTraP2, band interpolation and Boltzmann transport (5 atoms, 11 bands, 81 irreducible k-points): 8 s on 4 vCPUs (AMD EPYC).", "Together these used 8.4 vCPU-minutes."]}}